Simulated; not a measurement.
{"formula": "C6H9BrINO", "space_group": "P2_1/c", "property": "Bader charges", "method": {"name": "r²SCAN+rVV10, with Bader's analysis of the density", "program": "our DFT code", "known_error": "In our tests on over 100 crystals, our DFT code's and VASP's mean charges of an element differed by 0.01 e in the median, and by about 0.3 e at most, in perchlorates, where our DFT code's match a calculation with all the electrons."}, "notes": ["Sites are numbered by element in the order of the structure's list, and are given only where an element's atoms differ by 0.05 e or more.", "A Bader charge is not an oxidation state: in a salt it's usually smaller, and in an alloy it also counts how the atoms share the space.", "Our own script averages the atoms' charges, and gives any maximum of the density on a bond between two like atoms of a non-metal or metalloid to those atoms.", "The values leave out spin–orbit coupling.", "The remaining notes are on the crystal's structure and ground state.", "In a crystal of molecules, the gap in r²SCAN+rVV10 was typically 35 to 45% narrower than by G₀W₀ in our tests."], "values": {"mean_charges_e": {"C": 0.0, "H": 0.33, "O": -1.23, "N": -1.21, "I": 0.14, "Br": -0.71}, "charges_of_unlike_sites_e": {"C1": 0.0, "C2": 0.29, "C3": -0.02, "C4": -0.24, "C5": -0.03, "C6": 0.01, "H1": 0.09, "H2": 0.55, "H3": 0.47, "H4": 0.47, "H5": 0.09, "H6": 0.59, "H7": 0.6, "H8": 0.08, "H9": 0.08}, "mean_basin_volumes_Å3": {"C": 10.6, "H": 4.5, "O": 20.4, "N": 13.2, "I": 46.4, "Br": 40.7}}, "structure": {"cell": {"a": 7.579, "b": 6.74, "c": 18.75, "beta": 109.15}, "sites": [["C", "4e", 0.1254, 0.2058, 0.4773], ["C", "4e", 0.126, 0.056, 0.4266], ["C", "4e", 0.234, 0.1868, 0.5526], ["C", "4e", 0.2347, 0.6132, 0.9504], ["C", "4e", 0.3408, 0.0171, 0.5769], ["C", "4e", 0.3417, 0.6329, 0.0261], ["H", "4e", 0.0383, 0.1649, 0.9573], ["H", "4e", 0.0881, 0.6966, 0.1578], ["H", "4e", 0.0594, 0.0426, 0.6768], ["H", "4e", 0.0968, 0.1268, 0.3164], ["H", "4e", 0.2355, 0.1952, 0.0921], ["H", "4e", 0.2441, 0.5129, 0.6961], ["H", "4e", 0.3744, 0.6698, 0.6815], ["H", "4e", 0.4264, 0.0018, 0.6357], ["H", "4e", 0.4268, 0.7641, 0.0453], ["O", "4e", 0.2442, 0.6273, 0.6641], ["N", "4e", 0.0127, 0.0837, 0.348], ["I", "4e", 0.2451, 0.6597, 0.3746], ["Br", "4e", 0.2998, 0.2267, 0.7669]], "relaxed_in": "r²SCAN+rVV10", "starting_structure": "a measured one from the Crystallography Open Database"}, "ground_state": {"method": "r²SCAN+rVV10", "program": "our DFT code", "energy_above_hull_meV_per_atom": 157, "magnetic_order": "none"}, "run_times": {"this_property": ["Our DFT code, r²SCAN+rVV10 single point with Bader charges (76 atoms, 50 k-points): 48 s on 16 vCPUs (Intel Xeon)."]}}